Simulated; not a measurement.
{"formula": "IrSb2", "space_group": "P2_1/c", "property": "point defect", "of": {"defect": "Se on Sb's site", "site": ["Sb", "4e", 0.1555, 0.6372, 0.3225]}, "method": {"name": "r²SCAN supercell at one k-point, searched from several starting structures in PBEsol, corrected for its size, and set against HSE06's band edges", "program": "VASP 6.6.1, with our DFT code for the band edges and the permittivity, and pydefect 0.10.1 for the correction", "known_error": "Twenty donors' levels were 0.15 eV from measured ones on average, but the seven deeper than 0.1 eV were 0.4 off and the worst 1.4; formation energies were 0.5 eV off for Schottky and Frenkel pairs, nearly all in halides, and a like calculation of neutral oxygen vacancies was 0.8 eV off."}, "notes": ["Charges from +1 to −1 were calculated, in a supercell of 48 atoms whose images lie 9.8 Å apart. There, at one mean-value k-point, away from Γ, VASP relaxed twelve defect structures with PBEsol, and then, with r²SCAN, the best at each charge that the defect held. A relaxation stops, often at its first step in the second functional, once it is predicted to gain under 4 meV more in the first or 8 meV in the second, and that gain is counted. One that runs out of steps may have up to 50 meV left. The size correction (after Kumagai and Oba) uses a static permittivity of 29 to 31 by axis. Of two sites it is on the one that is lowest at a charge of +1, by 0.31 eV in PBEsol. Its other charges were started only there, and on another site its levels may differ.", "Only the nearest neighbours are listed, so longer bonds may be left out."], "caution": "The crystal's structure or ground state is in some doubt; see the notes after the results.", "values": {"host_band_gap_eV": 0.76, "stable_charges": [1, -1], "further_charges_may_be_stable": true, "transition_levels": [{"charges": "+1/-1", "above_valence_band_eV": 0.59, "below_conduction_band_eV": 0.17}], "formation_energy_with_fermi_level_at_valence_band_top_eV": {"+1": 0.16, "0": 0.85, "-1": 1.35}, "formation_energy_with_fermi_level_in_mid_gap_eV": 0.54, "growth_for_these_energies": {"favours_the_defect": "most", "chemical_potentials_from_elements_at_0_K_eV": {"Se": -0.64, "Sb": -0.31}, "in_equilibrium_with": ["solid IrSbSe from the Materials Project"]}, "capture_of_a_carrier": {"charge_before": -1, "captures": "hole", "zero_phonon_line_eV": 0.5, "relaxation_energy_eV": 0.17, "mean_phonon_energy_meV": 15, "huang_rhys_factor": 11.2, "classical_barrier_to_nonradiative_capture_eV": 0.17, "emission_peak_if_radiative_eV": 0.33, "emission_width_at_300_K_eV": 0.22}}, "structure": {"cell": {"a": 6.647, "b": 6.594, "c": 6.746, "beta": 114.76}, "sites": [["Ir", "4e", 0.2287, 0.0007, 0.21], ["Sb", "4e", 0.1555, 0.6372, 0.3225], ["Sb", "4e", 0.3505, 0.1338, 0.6223]], "relaxed_in": "r²SCAN", "starting_structure": "a calculated one from the Materials Project"}, "ground_state": {"method": "r²SCAN", "program": "our DFT code", "energy_above_hull_meV_per_atom": 0, "magnetic_order": "none"}, "notes_on_the_results": {"notes": ["Aligned by the mean electrostatic potential, HSE06's valence-band top lies 0.16 eV below r²SCAN's, and its conduction-band bottom 0.04 eV above r²SCAN's, whose gap is 0.55 eV with the supercell's settings. These values leave out spin–orbit coupling, which widens the ground state's gap by 0.04 eV. Unless it is said below, a deep level stays put while those edges move, so its depth changes by that edge's shift.", "The level (+1/−1) takes more than one electron at once, but there the charge 0 lies 0.09 eV higher, so near that a negative U isn't shown.", "At a charge of +1, it has 3 Ir at 2.50 to 2.58 Å and 1 Sb at 2.87 Å, where Sb had 3 Ir at 2.62 Å and 1 Sb at 2.86 Å. At a charge of −1, it has 3 Ir at 2.62 Å and 1 Sb at 2.84 Å, where Sb had 3 Ir at 2.62 Å and 1 Sb at 2.86 Å.", "At a charge of −1 the defect can capture a hole from the valence-band top, which frees 0.50 eV. The atoms then move, by 5.3 amu^½ Å in mass-weighted distance, and give 0.17 eV to phonons, so the emission peaks at 0.33 eV. By the forces that set off that motion, the phonons' mean energy is 15 meV, and so the Huang–Rhys factor is 11. That makes the band 0.12 eV wide at half its height in the cold, and 0.22 eV at 300 K. The two states' parabolas cross 0.17 eV up, which is the classical barrier to capture without light. Any error in HSE06's gap passes into these energies. This capture is at the level (0/−1), 0.50 eV above the valence-band top and 0.26 eV below the conduction-band bottom. That isn't among the levels above, since the state at a charge of 0 misses being stable by 0.09 eV where it comes nearest. In that state, with one unpaired electron and 51% of the atoms' spin on six Ir and one Se, it has 3 Ir at 2.53 to 2.60 Å and 1 Sb at 2.85 Å, where Sb had 3 Ir at 2.62 Å and 1 Sb at 2.86 Å. Stiff modes rule the phonons' mean energy, so the Huang–Rhys factor is a lower bound. In our tests in GaN, this method's emission peaks were 0.15 to 0.9 eV too low.", "The remaining notes are on the crystal's structure and ground state.", "An estimate puts this formula's other structure higher. It rests on a stored DFT result in ABINIT's r²SCAN, shifted by a fit to the scale of our DFT code's r²SCAN. Only the shift depends on a structure that a learned potential relaxed.", "Without spin–orbit coupling, a narrow gap in r²SCAN of a compound of Sb, Te, Hg or Tl can be too wide as well as too narrow."]}, "run_times": {"this_property": ["Our DFT code, r²SCAN single point (12 atoms, 32 k-points): 9 s on 4 vCPUs (AMD EPYC).", "Our DFT code, HSE06 single point with band energies (12 atoms, 64 k-points, bands at 8 k-points): 5.0 min on 16 vCPUs (AMD EPYC).", "Our DFT code, r²SCAN single point with band energies (12 atoms, 72 k-points, bands at 4 k-points): 14 s on 4 vCPUs (AMD EPYC).", "Our DFT code, r²SCAN DFPT Γ-point phonons, permittivity and Born charges with their ground state (12 atoms, 96 k-points, 288-point k-mesh for the density and further k-points of its own for the field's response): 4.4 min on 16 vCPUs (AMD EPYC).", "pydefect, finite-size charge corrections, 12 runs: 2 to 3 s each on 4 vCPUs, summing to 27 s.", "Its runs, timed or not, include those on the perfect crystal, and any on an element, but not those behind its hull of competing phases."]}}